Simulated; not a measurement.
{"formula": "Pb2VO(SeO3)3", "space_group": "P2_1/c", "property": "magnetic ground state among collinear orders", "method": {"name": "r²SCAN+U (U = 1 eV on V)", "program": "dft", "known_error": "On oxides and halides with a U in our tests, it told rightly whether a magnet has a net moment or is an antiferromagnet in 158 of 184, missed measured ordered moments by 0.3 μB on average, and gave an order to 10 of 11 that really have none. Its competing phases and elements may have used any of our builds. Put on one zero, their energies agreed within 0.13 meV per atom in nine of ten, but about one magnetic run in fifty ended in another state."}, "notes": ["The moments are spins alone, and a site's is that within a sphere whose radius is about 0.4 of its atom's shortest bond.", "A label such as O3 counts that element's sites, in the structure's order.", "The values with spin–orbit coupling rest on a further run, with no atom moved and the spins started along c. All the others leave it out.", "A U can give moments to a compound with one d electron that really has none, as it does the metal SrVO₃, and VO₂, whose ions really pair."], "caution": "Some of these results are doubtful; see the notes after them.", "values": {"magnetic_order": "ferromagnetic", "kind_of_order_is_decided_in_this_method": false, "net_moment_μB_per_formula_unit": 1.0, "magnetisation_T": 0.049, "site_moments_μB": {"V": 0.74, "O3": -0.11}, "with_spin_orbit": {"sizes_of_spin_moments_μB": {"V": 0.74}, "net_spin_moment_μB_per_formula_unit": 1.0}, "without_it_on_the_same_k_points": {"sizes_of_spin_moments_μB": {"V": 0.74}, "net_spin_moment_μB_per_formula_unit": 1.0}, "list_of_orders": [{"order": "spins opposed in none of the V–V pairs at 5.20 Å, none at 6.47 Å and all at 6.89 Å", "energy_meV_per_magnetic_atom": 0.0}, {"order": "parallel spins", "energy_meV_per_magnetic_atom": 0}, {"order": "spins opposed in none of the V–V pairs at 5.20 Å, half at 6.47 Å and all at 6.89 Å", "energy_meV_per_magnetic_atom": 0.1}, {"order": "spins opposed in none of the V–V pairs at 5.20 Å, half at 6.47 Å and half at 6.89 Å", "energy_meV_per_magnetic_atom": 0.1}, {"order": "spins opposed in all of the V–V pairs at 5.20 Å, all at 6.47 Å and none at 6.89 Å", "energy_meV_per_magnetic_atom": 0.5}]}, "structure": {"cell": {"a": 5.195, "b": 16.151, "c": 12.417, "beta": 113.81}, "sites": [["Pb", "4e", 0.0663, 0.0078, 0.3164], ["Pb", "4e", 0.2977, 0.5876, 0.562], ["V", "4e", 0.3199, 0.6936, 0.0634], ["Se", "4e", 0.0365, 0.2089, 0.7906], ["Se", "4e", 0.3137, 0.1474, 0.5847], ["Se", "4e", 0.4018, 0.1259, 0.1557], ["O", "4e", 0.0069, 0.1147, 0.4692], ["O", "4e", 0.011, 0.1105, 0.8371], ["O", "4e", 0.1384, 0.7334, 0.4728], ["O", "4e", 0.1438, 0.0519, 0.095], ["O", "4e", 0.2517, 0.7461, 0.2007], ["O", "4e", 0.3174, 0.2428, 0.9102], ["O", "4e", 0.3197, 0.5706, 0.3445], ["O", "4e", 0.3556, 0.0719, 0.6839], ["O", "4e", 0.4327, 0.1176, 0.2976], ["O", "4e", 0.4317, 0.617, 0.9644]], "relaxed_in": "r²SCAN+U (U = 1 eV on V)", "starting_structure": "a calculated one from the Materials Project"}, "ground_state": {"method": "r²SCAN+U", "program": "dft", "energy_above_hull_meV_per_atom": 0}, "notes_on_the_results": {"notes": ["By their coarse meshes of k-points, the list's energies can be several meV off.", "The lowest orders that were compared lie within 1 meV per magnetic atom of each other, so in this method the crystal would order only below about 10 K, if at all, unless other pairs of spins couple more strongly.", "The magnetic order is undecided, since the lowest states are too close to rank with confidence. One of them has opposed spins and no net moment, and the values are for another.", "This is the lowest state found from 14 collinear starts. The list's distances and energies, per V, are from rougher runs with fewer k-points, on the structure relaxed from parallel spins. With the full k-points, and relaxed only where that promised a gain, the best other state lies within 0.1 meV per V of it. The gap depends on the order: in r²SCAN+U and on the same k-points, another state, with opposed spins and no net moment, has a gap that is 0.05 eV wider. In the rougher runs, an opposed order at +0.5 meV per V has a gap in r²SCAN+U that is 0.21 eV wider than parallel spins'. The list leaves out further states, from +0.1 up.", "The electrons with a U may settle in several states, and this is the lowest that a search found in this cell."]}}